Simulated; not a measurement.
{"formula": "C2H9AgN2O2", "space_group": "P2_1/c", "property": "effective masses", "method": {"name": "r²SCAN+rVV10 without spin–orbit coupling or phonons, as the bare bands' conductivity masses, averaged over each edge's carriers at 300 K", "program": "The DFT code and BoltzTraP2 26.3.1", "known_error": "In our tests against HSE06 with spin–orbit coupling, r²SCAN's mean masses were 8% off for the electrons of 12 semiconductors and 13% off for the holes of nine, which were mostly too light."}, "notes": ["A carrier's mass is the harmonic mean over directions.", "The distance to the next band is the least at one k-point, among the states within 0.1 eV of the edge.", "Values are capped at 50 mₑ. A heavier mass is only rough, and the interpolation's noise can make it far too light.", "The remaining notes are on the crystal's structure and ground state.", "r²SCAN+rVV10 puts Cu's and Ag's filled d levels too high, so such a compound's gap is typically 0.6 to 1.1 eV too narrow, and can close."], "values": {"electron_mass_mₑ": 0.84, "electron_masses_by_direction_mₑ": {"along b": 0.73, "at 3° from a": 0.8, "at 3° from the normal to the ab plane": 1.0}, "electron_density_of_states_mass_mₑ": 0.83, "effective_density_of_conduction_states_at_300_K_per_cm3": 1.9e+19, "conduction_bottom_at": "Γ", "distance_to_the_next_conduction_band_eV": 0.55, "hole_mass_mₑ": 1.4, "hole_masses_by_direction_mₑ": {"along c": 0.48, "normal to the bc plane": 14, "along b": "over 50"}, "hole_density_of_states_mass_mₑ": 4.9, "effective_density_of_valence_states_at_300_K_per_cm3": 2.7e+20, "valence_top_at": "Γ", "distance_to_the_next_valence_band_eV": 0.0}, "structure": {"cell": {"a": 8.006, "b": 12.323, "c": 5.849, "beta": 107.82}, "sites": [["Ag", "4e", 0.1232, 0.2308, 0.2672], ["C", "4e", 0.314, 0.5985, 0.3736], ["C", "4e", 0.4434, 0.6497, 0.5914], ["O", "4e", 0.1652, 0.5712, 0.3894], ["O", "4e", 0.3566, 0.5878, 0.1844], ["N", "4e", 0.0289, 0.6257, 0.7832], ["N", "4e", 0.2786, 0.0884, 0.309], ["H", "4e", 0.0465, 0.057, 0.7327], ["H", "4e", 0.0883, 0.6183, 0.6511], ["H", "4e", 0.1265, 0.6212, 0.944], ["H", "4e", 0.2239, 0.0382, 0.1665], ["H", "4e", 0.2862, 0.0435, 0.4591], ["H", "4e", 0.4167, 0.737, 0.5874], ["H", "4e", 0.4059, 0.1008, 0.3103], ["H", "4e", 0.4213, 0.1388, 0.9091], ["H", "4e", 0.4279, 0.6175, 0.7573]], "relaxed_in": "r²SCAN+rVV10", "starting_structure": "a calculated one from the Materials Project"}, "ground_state": {"method": "r²SCAN+rVV10", "program": "dft", "energy_above_hull_meV_per_atom": 71, "magnetic_order": "none"}, "notes_on_the_results": {"notes": ["Holes, whose edge lies at Γ: 0.48 mₑ along c, 14.5 normal to the bc plane and 74 along b, with a harmonic mean of 1.39. Their density-of-states mass, with all bands and valleys, is 4.91 mₑ. At the edge's own wavevector, the next band lies 0.01 eV lower. Among the states within 0.1 eV of the edge, that vertical distance falls to zero."]}, "run_times": {"this_property": ["r²SCAN+rVV10 single point with band energies, 6 runs (64 atoms, 20 k-points): from 16 s (bands at 39 k-points) to 38 s (bands at 320 k-points) on 16 vCPUs, summing to 2.8 min.", "BoltzTraP2, band interpolation and Boltzmann transport (64 atoms, 4 bands, 446 irreducible k-points): 8 s on 4 vCPUs (Intel Xeon).", "Together these used 45 vCPU-minutes."]}}